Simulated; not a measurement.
{"property": "charge levels of a point defect", "host": "wurtzite ZnO", "formula": "ZnO", "space_group": "P6_3mc", "defect": "an interstitial Li", "symbol": "Li_i", "method": "The defects' values and the gaps are calculated by DFT, and not measured. The main ones are the hybrid HSE06's, with PBE0's and r²SCAN's beside them where those were obtained. The program is the DFT code, a plane-wave PAW code, at 420 eV, with one mean-value k-point in each supercell. In every functional the cell is held at r²SCAN's lattice, and the host's sites and the distances between them are r²SCAN's. At each charge r²SCAN relaxed many starts in the small cell (sites, bonds made or broken, spins and random moves), and the best of those in the main cell. HSE06 then relaxed the best few at the charges that might be stable, with further starts where a carrier might settle on one atom. PBE0, whose gap is wider, relaxed HSE06's lowest states again. Charged cells have Kumagai and Oba's correction (Phys. Rev. B 89, 195205), by our own code, with the static permittivity. Band edges are the perfect crystal's in the same functional, a hybrid's from a coarse mesh plus r²SCAN's change to a fine one, and they aren't shifted to the measured gap. As a check of the size, r²SCAN's lowest structures were relaxed again in the large cell. There is no spin–orbit coupling, dispersion term or vibrational energy. Each run's spin is collinear and fixed. Open shells with no net spin were tried only on dangling bonds in a covalent crystal, or where some moments had turned over by themselves. Holes on separate anions were mostly tried only with parallel spins, so their net spin is undecided.", "known_error": "Against 60 measured levels of pairs, most of them in Si and none a deep one in an oxide, this method's HSE06 missed by 0.09 eV on average and by at most 0.42, so close levels or spins may be in the wrong order, and 14 of the 60 came out metastable or at or beyond a band's edge. Against 18 measured binding energies HSE06 missed by 0.21 eV on average and by at most 0.74, nearly always binding too strongly. Other functionals' values weren't checked against measurements. Levels in wide-gap oxides and nitrides are probably less sure, since they move with the share of exact exchange. The large cell moved about 95% of r²SCAN's levels and bindings by 0.09 eV or less, though it tends to move a layered host's further. Searching 61 defects again, with three times the random moves, found a lower state in HSE06 for 5 of them, by 0.2 to 0.5 eV, and at 7 of 183 stable charges.", "definitions": "Each charge has the lowest sites, shape and spin that were found for it, so a level may join states on unlike sites. Levels are thermodynamic. Stable charges, structures and unlabelled values are HSE06's. A level at or just beyond an edge is of a localised state, and may lie inside the real gap, above all where HSE06's is too narrow. Another functional's values are for the same charges, from its own valence band, and may lie outside its own gap. They're left out where no such state was obtained in it, or its lowest isn't counted. A state isn't counted if a carrier has over 30% of its weight spread on the far half of the atoms, so shallow, hydrogen-like levels are missing, and such a donor or acceptor shows as charged across the gap. Nor is one in which the host breaks down at an extreme charge, by joining its anions with more holes than the parts bring or by further atoms leaving their sites, though most that have a milder charge's shape do count, as do most pairs with v_O at +2. Such states weren't searched in full. A state's energy is its cell's less the perfect cell's, with its electrons exchanged at the valence band's top and no reservoir for its atoms. Its nearest atoms are in Å from its middle. An atom's moment is the spin in its share of the cell, which can be a neighbour's dangling bond's. A small v is a vacancy.", "notes_with_values_in_HSE06_unless_they_name_another_method": [], "band_gap_eV": {"HSE06": 2.53, "PBE0": 3.21, "r2SCAN": 1.24}, "stable_charges_in_HSE06": [1], "charge_transition_levels": [], "states": [{"method": "HSE06", "charge": 1, "stable_for_fermi_levels_eV": [0.0, 2.53], "net_spin_μB": 0, "structure": "One Li lies between the sites, with 3 O at 1.91 Å and 6 Zn at 2.40 to 2.45 Å.", "energy_eV": {"HSE06": -207.564}, "of_which_Kumagai_Oba_correction_eV": 0.223, "nearest_atoms": ["Li 0.00 0.00 0.00", "O 0.00 1.77 0.70", "O -1.54 -0.89 0.70", "O 1.54 -0.89 0.70", "Zn -1.73 -1.00 -1.34", "Zn 1.73 -1.00 -1.34", "Zn 0.00 2.00 -1.34", "Zn 0.00 -1.97 1.46", "Zn 1.71 0.98 1.46", "Zn -1.71 0.98 1.46", "O 0.00 -1.82 -1.82", "O 1.59 0.92 -1.82", "O -1.59 0.92 -1.82"]}], "search": {"charges_tried": [-1, 0, 1], "r2SCAN_relaxations_in_the_small_cell": 121, "r2SCAN_relaxations_in_the_main_cell": 6, "HSE06_relaxations": 1}, "host_crystal": {"lattice": "relaxed in r²SCAN", "primitive_cell_Å": ["3.2351 0.0000 0.0000", "-1.6176 2.8017 0.0000", "0.0000 0.0000 5.2112"], "atoms_Å": ["Zn 0.0000 1.8678 5.2096", "Zn 1.6176 0.9339 2.6040", "O 0.0000 1.8678 1.9767", "O 1.6176 0.9339 4.5823"], "static_permittivity_in_r2SCAN_xx_yy_zz": [8.8, 8.8, 9.7], "supercells": {"small": {"atoms": 72, "nearest_image_Å": 10}, "main": {"atoms": 140, "nearest_image_Å": 12.4, "matrix": [[2, 4, -1], [1, -3, -1], [-4, -3, -1]], "k_point": [0.23, -0.23, 0.25]}, "large": {"atoms": 280, "nearest_image_Å": 16}}}, "run_times": ["search of many r²SCAN relaxations, four at a time, in the small cell, 3 runs (73 atoms): 245 to 971 s each on 16 vCPUs (AMD EPYC).", "r²SCAN relaxation, in the main cell, 7 runs: 40 to 91 s each on 8 vCPUs (AMD EPYC).", "HSE06 band edges, in the primitive cell (4 atoms): 8 s on 32 vCPUs (AMD EPYC).", "r²SCAN band edges, in the primitive cell, 2 runs (4 atoms): 5 to 10 s each on 32 vCPUs (AMD EPYC).", "HSE06 relaxation, in the main cell, 2 runs: 5 to 6 s each on one H100.", "r²SCAN relaxation, in the large cell: 57 s on 32 vCPUs (AMD EPYC).", "r²SCAN relaxation, in the large cell: 5 s on one H100.", "PBE0 relaxation, in the main cell, 2 runs: 5 s each on one H100.", "PBE0 band edges, in the primitive cell (4 atoms): 7 s on 32 vCPUs (AMD EPYC)."]}